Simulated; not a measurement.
{"formula": "KV(CO3)(PO4)", "space_group": "P2_1", "property": "relaxed structure and formation energy", "method": {"name": "r²SCAN+U (U = 1 eV on V)", "program": "dft", "known_error": "On oxides and halides with a U in our tests, it missed measured formation enthalpies by 0.03 eV per atom and volumes by 1% on average. Its competing phases and elements may have used any of our builds. Put on one zero, their energies agreed within 0.13 meV per atom in nine of ten, but about one magnetic run in fifty ended in another state."}, "notes": ["The hull is built from a list of measured and predicted phases of these elements, in the same method. Most of those were relaxed by a learned potential and then loosely by DFT, which in a few left the potential's cell as it was.", "The energies of the metals with a U, and of O₂, F₂ and Cl₂, each have a shift that is fitted to measured formation enthalpies.", "A label such as O1 counts that element's sites, in the structure's order.", "The formation energy is relative to bcc K, V's fitted energy, graphite, black P (measured enthalpies usually start from red P or else from white P, which lies higher) and O₂'s fitted energy.", "In our tests on six oxides and oxyhalides of Ti or V with one d electron, the gap in r²SCAN with a U was 0.1 to 0.7 eV too narrow in three, but about 0.8 too wide in the three whose measured gaps are only 0.1 to 0.2 eV.", "r²SCAN+U can choose the wrong magnetic order, or give one to a crystal that really has none.", "A U can give moments to a compound with one d electron that really has none, as it does the metal SrVO₃, and VO₂, whose ions really pair."], "caution": "Some of these results are doubtful; see the notes after them.", "values": {"formation_energy_eV_per_atom": -2.242, "energy_above_hull_meV_per_atom": 41, "band_gap_eV": 1.59, "gap_is_direct": false, "least_direct_gap_eV": 1.63, "density_g_per_cm3": 2.82, "volume_Å3_per_atom": 13.13, "magnetic_order": "ferromagnetic", "kind_of_order_is_decided_in_this_method": false, "net_moment_μB_per_formula_unit": 1.0, "dimensions_of_bonding": 3, "is_polar": true, "nearest_neighbours_Å": {"C–O": 1.22, "P–O": 1.51, "V–O": 1.83, "K–O": 2.81}, "neighbours": {"K": "8 O at 2.81 to 3.22 Å [2 more O at 3.42 to 3.52 Å]", "V": "6 O at 1.83 to 2.02 Å [VO₆ octahedron, uneven bonds, angles 68 to 103°]", "C": "3 O (1 at 1.22, 1 at 1.32 and 1 at 1.33 Å)", "P": "4 O at 1.51 to 1.56 Å", "O1": "1 C at 1.33 Å, 1 V at 1.94 Å (C–O–V 91°) and 2 K at 2.97 and 3.04 Å", "O2": "1 P at 1.51 Å and 1 V at 1.95 Å (P–O–V 149°)", "O3 and O6": "1 P at 1.52 to 1.54 Å, 1 V at 1.89 to 2.02 Å (P–O–V 131 to 144°) and 1 K at 2.84 to 3.10 Å", "O4": "1 P at 1.56 Å, 1 V at 1.83 Å (P–O–V 145°) and 1 K at 3.22 Å", "O5": "1 C at 1.22 Å and 2 K at 2.81 and 2.84 Å", "O7": "1 C at 1.32 Å, 1 V at 1.95 Å (C–O–V 91°) and 1 K at 2.95 Å"}, "shortest_distances_of_other_pairs_Å": {"K–C": 3.3, "K–V": 3.73}, "lowest_mixture_of_other_formulas": [{"formula": "KVO(PO4)", "space_group": "Pna2_1", "share_of_atoms": 0.727, "formation_energy_eV_per_atom": -2.589, "structure_is_from": "the Materials Project"}, {"formula": "CO2", "space_group": "Pa-3", "share_of_atoms": 0.273, "formation_energy_eV_per_atom": -1.463, "structure_is_from": "the Materials Project"}], "energy_above_that_mixture_meV_per_atom": 41}, "structure": {"cell": {"a": 5.089, "b": 6.126, "c": 9.41, "beta": 79.93}, "sites": [["K", "2a", 0.0967, 0, 0.3342], ["V", "2a", 0.2735, 0.9271, 0.8331], ["C", "2a", 0.4655, 0.9175, 0.5845], ["P", "2a", 0.3119, 0.4239, 0.9423], ["O", "2a", 0.2044, 0.9167, 0.6372], ["O", "2a", 0.1028, 0.4194, 0.0778], ["O", "2a", 0.2755, 0.6193, 0.8444], ["O", "2a", 0.277, 0.2248, 0.8442], ["O", "2a", 0.5603, 0.9216, 0.4558], ["O", "2a", 0.4061, 0.9228, 0.0237], ["O", "2a", 0.6022, 0.914, 0.6911]], "relaxed_in": "r²SCAN+U (U = 1 eV on V)", "before_relaxation": {"source": "a calculated one from the Materials Project", "space_group": "P2_1", "cell": {"a": 5.374, "b": 6.279, "c": 10.374, "beta": 91.47}, "sites": [["K", "2a", 0.2366, 0, 0.2824], ["V", "2a", 0.2208, 0.884, 0.852], ["C", "2a", 0.2926, 0.8549, 0.6247], ["P", "2a", 0.2794, 0.3782, 0.9488], ["O", "2a", 0.0684, 0.8598, 0.6799], ["O", "2a", 0.1112, 0.3719, 0.0651], ["O", "2a", 0.2221, 0.5691, 0.8582], ["O", "2a", 0.223, 0.1805, 0.8591], ["O", "2a", 0.3282, 0.8408, 0.5088], ["O", "2a", 0.4417, 0.8749, 0.0128], ["O", "2a", 0.4708, 0.8629, 0.7181]]}}, "notes_on_the_results": {"notes": ["DFT reaches this structure both by itself and after a learned potential has taken the relaxation's first steps. No distortion of lower symmetry was looked for, except any that an order of spins or orbitals brings, so the crystal may be unstable against one.", "The crystal's relaxation moved far from the starting structure.", "Through its 6 O, V shares an edge with 1 C, and corners with 4 P. Through its 3 O, C shares an edge with 1 V. Through its 4 O, P shares corners with 4 V. That count leaves out K.", "The magnetic order is undecided, since the lowest states are too close to rank with confidence.", "Occupations of the d shells' natural orbitals, out of 1 for each spin, with U = 1 eV on V: V, majority 0.99, 0.33, 0.31, 0.23, 0.21 and minority 0.29 × 2, 0.18, 0.17, 0.08.", "The electrons with a U may settle in several states, and this is the lowest that a search found in this cell.", "The band gap is indirect, from the zone-boundary point k = (0.5, 0, 0) to a point near k = (0, 0.35, 0.5). Both edges of the gap belong to the majority spin. The least direct gap within one spin lies at a point near k = (0.18, 0.32, −0.37). Here k is in the reciprocal axes of the conventional cell."]}, "run_times": {"relaxation_and_ground_state": ["The learned potential PET-OMat, first guess at the structure, which DFT may not use (22 atoms): 10 s on 4 vCPUs (AMD EPYC).", "r²SCAN+U single point, 20 runs (spin-polarised): from 6 s (22 atoms, 24 k-points, light settings) to 96 s (44 atoms, 72 k-points) on 16 vCPUs, summing to 8.6 min.", "r²SCAN+U single point, 9 runs (22 atoms): from 18 s (24 k-points, light settings) to 51 s (30 k-points, spin-polarised) on 4 vCPUs (Intel Xeon), summing to 5.7 min.", "r²SCAN+U search for the lowest filling of the orbitals, 3 runs (22 atoms, spin-polarised, light settings): from 38 s (12 k-points) to 2.0 min (8 k-points) on 4 vCPUs (Intel Xeon), summing to 4.4 min.", "r²SCAN+U relaxation, 4 runs (22 atoms, spin-polarised): from 12 s (24 k-points, 2 steps) to 2.1 min (36 k-points, 15 steps) on 16 vCPUs (Intel Xeon), summing to 4.0 min.", "r²SCAN+U single point with band energies, 3 runs (22 atoms, 144 k-points, spin-polarised): from 27 s (bands at 15 k-points) to 61 s (bands at 28 k-points) on 16 vCPUs, summing to 2.0 min.", "Together these used 4.6 vCPU-hours."]}}